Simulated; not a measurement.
{"formula": "LaAgSe2", "space_group": "P2_1/c", "property": "electric field gradients and quadrupole couplings", "method": {"name": "r²SCAN+rVV10", "program": "dft", "known_error": "In our tests on 74 crystals, 83 quadrupole couplings of various elements lay typically 10% from the measured ones, and within 25% four times in five, though small ones can be far off."}, "notes": ["The gradients are for atoms at rest. Vzz is the tensor's principal value of largest size. A coupling is the size of eQVzz/h, for the isotope's tabulated quadrupole moment Q (Stone, IAEA, INDC(NDS)-0833, 2021). A site's number counts its element's sites in the structure's order.", "The remaining notes are on the crystal's structure and ground state.", "r²SCAN+rVV10 puts Cu's and Ag's filled d levels too high, so such a compound's gap is typically 0.6 to 1.1 eV too narrow, and can close."], "structure": {"cell": {"a": 7.015, "b": 7.709, "c": 7.458, "beta": 98.64}, "sites": [["Ag", "4e", 0.0821, 0.1635, 0.0457], ["La", "4e", 0.306, 0.5474, 0.2017], ["Se", "4e", 0.104, 0.6057, 0.794], ["Se", "4e", 0.4343, 0.2312, 0.9945]], "relaxed_in": "r²SCAN+rVV10", "starting_structure": "a calculated one from the Alexandria database"}, "values": {"sites": {"Ag": {"Vzz_1e21_V_per_m2": -3.83, "asymmetry": 0.67}, "La": {"Vzz_1e21_V_per_m2": -6.04, "asymmetry": 0.54, "Vzz_axis": "at 53° to its shortest bond (to Se)", "isotope": "139La", "quadrupole_coupling_size_MHz": 30.1, "highest_NQR_line_MHz": 6.24}, "Se1": {"Vzz_1e21_V_per_m2": 15.7, "asymmetry": 0.53}, "Se2": {"Vzz_1e21_V_per_m2": 10.3, "asymmetry": 0.6}}}, "ground_state": {"method": "r²SCAN+rVV10", "program": "dft", "energy_above_hull_meV_per_atom": 0, "magnetic_order": "none"}, "run_times": {"this_property": ["r²SCAN+rVV10 single point with electric field gradients (16 atoms, 96 k-points): 20 s on 16 vCPUs (AMD EPYC)."]}}